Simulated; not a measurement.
{"formula": "Ba6IrP2I3", "space_group": "C2/m", "property": "relaxed structure and formation energy", "method": {"name": "r²SCAN+rVV10", "program": "our DFT code"}, "notes": ["A learned potential took the relaxation's first steps, and DFT finished it. No distortion of lower symmetry was looked for, except any that an order of spins or orbitals brings, so the crystal may be unstable against one.", "The values with spin–orbit coupling rest on a further run, with no atom moved. All the others leave it out. In our tests on six compounds, our DFT code and VASP differed by 0.01 eV per atom on average in the coupling's effect on the formation energy.", "The hull is built from a list of measured and predicted phases of these elements, in the same method. Most of those were relaxed by a learned potential and then loosely by DFT, which in a few left the potential's cell as it was.", "In our tests the cohesive energies of 22 transition metals missed by 0.4 eV per atom on average, and a compound carries its elements' errors in proportion.", "A label such as Ba1 counts that element's sites, in the structure's order.", "Our list of phases has no other structure of this formula, so none was compared.", "In our tests on compounds of Rh, Ir, Pd, Pt or Au with oxygen or a halogen, the gap in r²SCAN+rVV10 was typically 30 to 50% narrower than HSE06's, which may itself be too wide."], "structure": {"cell": {"a": 8.048, "b": 13.938, "c": 8.687, "beta": 107.99}, "sites": [["Ba", "4i", 0.2574, 0, 0.8022], ["Ba", "8j", 0.2274, 0.1617, 0.197], ["Ir", "2a", 0, 0, 0], ["P", "4g", 0, 0.3335, 0], ["I", "2d", 0, 0.5, 0.5], ["I", "4h", 0, 0.1691, 0.5]], "relaxed_in": "r²SCAN+rVV10", "before_relaxation": {"source": "a calculated one from the Alexandria database", "space_group": "C2/m", "cell": {"a": 8.145, "b": 14.107, "c": 8.868, "beta": 107.83}, "sites": [["Ba", "4i", 0.2588, 0, 0.8036], ["Ba", "8j", 0.2275, 0.1622, 0.196], ["Ir", "2a", 0, 0, 0], ["P", "4g", 0, 0.3334, 0], ["I", "2d", 0, 0.5, 0.5], ["I", "4h", 0, 0.1681, 0.5]]}}, "values": {"formation_energy_eV_per_atom": -1.466, "energy_above_hull_meV_per_atom": 0, "cohesive_energy_eV_per_atom": 4.17, "band_gap_eV": 1.77, "gap_is_direct": false, "least_direct_gap_eV": 1.8, "density_g_per_cm3": 5.23, "volume_Å3_per_atom": 38.61, "magnetic_order": "none", "formation_energy_with_spin_orbit_eV_per_atom": -1.445, "band_gap_with_spin_orbit_eV": 1.7, "least_direct_gap_with_spin_orbit_eV": 1.71, "dimensions_of_bonding": 3, "is_polar": false, "nearest_neighbours_Å": {"Ba–Ir": 3.07, "Ba–P": 3.17, "Ba–I": 3.64}, "neighbours": {"Ba1": "1 Ir at 3.07 Å, 2 P at 3.17 Å and 3 I (2 at 3.66 and 1 at 3.72 Å)", "Ba2": "1 Ir at 3.07 Å, 2 P at 3.17 Å and 3 I (2 at 3.64 and 1 at 3.71 Å)", "Ir": "6 Ba at 3.07 Å [octahedron, angles 86 to 94°]", "P": "6 Ba at 3.17 Å", "I1": "6 Ba (4 at 3.64 and 2 at 3.72 Å)", "I2": "6 Ba (2 at 3.64, 2 at 3.66 and 2 at 3.71 Å)"}, "lowest_mixture_of_other_formulas": [{"formula": "Ba2PI", "space_group": "R-3m", "share_of_atoms": 0.667, "formation_energy_eV_per_atom": -1.711, "structure_is_by_analogy": true}, {"formula": "Ba3IrI2", "space_group": "C2/m", "share_of_atoms": 0.176, "formation_energy_eV_per_atom": -1.195, "structure_is_by_analogy": true}, {"formula": "Ba2Ir2I", "space_group": "R-3m", "share_of_atoms": 0.122, "formation_energy_eV_per_atom": -0.891, "structure_is_by_analogy": true}, {"formula": "Ba6Ir", "space_group": "Pnma", "share_of_atoms": 0.034, "formation_energy_eV_per_atom": -0.159, "structure_is_from": "Alexandria"}], "energy_above_that_mixture_meV_per_atom": 0}, "notes_on_the_results": {"notes": ["Through its 2 P and 3 I, each Ba shares edges with 8 Ba, and corners with 9 Ba (Ba–P/I–Ba 76 to 180°). That count leaves out Ir.", "The formation energy is relative to bcc Ba, fcc Ir, black P (measured enthalpies usually start from red P or else from white P, which lies higher) and solid I₂.", "No moments survive from a start with parallel spins.", "The band gap is indirect, from a point near k = (0.59, 0.04, −0.44) to the zone-boundary point k = (0, 1, 0.5). The least direct gap lies at the zone-boundary point k = (0, 1, 0.5). Here k is in the reciprocal axes of the conventional cell."], "on_the_method": {"known_error": "On compounds with a large volume per atom in our tests, it missed measured formation enthalpies by 0.06 eV per atom and volumes by 1.7% on average. Its competing phases and elements may have used any of our builds. Put on one zero, their energies agreed within 0.13 meV per atom in nine of ten, but about one magnetic run in fifty ended in another state."}}, "run_times": {"relaxation_and_ground_state": ["The learned potential PET-MAD, first guess at the structure, which DFT may not use (12 atoms): 16 s on 4 vCPUs (AMD EPYC).", "Our DFT code, r²SCAN+rVV10 single point, 2 runs (12 atoms): 14 s (16 k-points) and 39 s (3×3×3 k-mesh, spin-polarised) on 4 vCPUs (Intel Xeon).", "Our DFT code, r²SCAN+rVV10 relaxation, 2 runs (12 atoms): 6 s (3×3×3 k-mesh, 5 steps) and 18 s (100 k-points, 2 steps) on 16 vCPUs.", "Our DFT code, r²SCAN+rVV10 single point with band energies, 3 runs (12 atoms, 3×3×3 k-mesh): from 10 s (bands at 77 k-points) to 23 s (bands at 82 k-points) on 16 vCPUs, summing to 43 s.", "Our DFT code, r²SCAN+rVV10+SOC single point with band energies (12 atoms, 16 k-points, bands at 10 k-points): 27 s on 16 vCPUs (Intel Xeon).", "Together these used 30 vCPU-minutes."]}}